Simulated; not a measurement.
{"material": "amorphous In₅₅Zn₃₉Ga₆ oxide", "nominal_atomic_percent": {"Ga": 2.6, "In": 23.86, "O": 56.62, "Zn": 16.92}, "how_its_cells_were_made": "The learned potential PET-MAD-S 1.6 cooled 6 melts of about 98 atoms (starting temperature 2900 to 3200 K) at 64 to 71 K/ps, with its pressure corrected to DFT's, to 45% of their starting temperature, and then to 300 K in a few ps. VASP, in r²SCAN+rVV10 without spin, then relaxed each glass's atoms and volume at 0 K. Springs kept the hot anions from pairing. So fast a quench leaves more disorder than a real glass has, and the composition may really crystallise or unmix.", "cell": "Number 1 of 6. One cell's values scatter about the glass's.", "atoms_in_the_cell": {"Ga": 2, "In": 24, "O": 56, "Zn": 17}, "structure": {"method": "A learned potential's quench, last relaxed in r²SCAN+rVV10 by our DFT code.", "cubic_cell_side_angstrom": 10.928, "positions_angstrom": {"Ga": [[4.66, 8.97, 8.77], [0.34, 5.78, 3.87]], "In": [[10.32, 2.07, 9.85], [2.1, 2.95, 3.79], [2.7, 8.17, 1.98], [7.78, 4.89, 0.61], [5.2, 10.08, 0.67], [7.86, 9.85, 3.39], [10.32, 1.02, 3.8], [7.61, 1.77, 0.94], [0.71, 5.84, 10.13], [7.06, 0.69, 8.8], [1.74, 8.46, 8.05], [1.87, 0.68, 1.43], [10.43, 6.4, 6.69], [9.66, 10.29, 0.66], [1.58, 1.04, 6.97], [2.45, 5.2, 6.57], [4.83, 2.88, 1.01], [10.64, 3.95, 1.58], [7.26, 8.52, 6.45], [4.92, 4.59, 4.38], [8.29, 6.3, 3.88], [4.62, 2.33, 6.53], [2.55, 3.37, 9.63], [4.5, 6.46, 10.49]], "O": [[0.13, 7.27, 8.75], [9.22, 4.7, 6.97], [4.34, 6.82, 1.94], [0.77, 1.93, 5.21], [7.53, 6.49, 1.94], [0.72, 10.09, 7.11], [5.69, 1.01, 1.6], [9.56, 8.84, 2.23], [7.15, 8.03, 4.38], [3.43, 0.53, 5.87], [4.02, 6.21, 5.43], [1.59, 7.23, 6.4], [3.88, 4.46, 10.82], [9.69, 4.81, 3.24], [8.82, 8.73, 10.52], [2.99, 9.84, 8.81], [6.4, 5.46, 10.16], [6.51, 1.92, 7.28], [8.84, 2.19, 4.92], [6.97, 4.97, 4.76], [10.07, 7.08, 4.65], [6.25, 2.49, 10.25], [10.88, 2.12, 7.88], [9.88, 5.8, 0.43], [5.33, 9.09, 7.04], [3.15, 1.78, 0.05], [1.41, 4.73, 2.72], [5.36, 10.74, 9.54], [9.54, 10.17, 4.71], [6.57, 9.27, 1.9], [5.71, 2.6, 4.64], [9.27, 8.15, 7.04], [3.13, 9.92, 1.05], [1.83, 4.93, 8.49], [3.13, 2.02, 8.13], [0.54, 2.17, 2.41], [8.78, 0.59, 2.24], [6.85, 6.71, 7.32], [0.63, 4.87, 5.51], [0.73, 3.69, 10.62], [3.63, 9.12, 4.07], [8.59, 0.73, 10.19], [7.99, 10.51, 7.17], [6.35, 10.85, 4.6], [0.94, 10.43, 3.13], [5.29, 4.36, 7.35], [3.24, 3.58, 5.47], [1.4, 7.41, 3.42], [3.76, 7.19, 8.51], [9.09, 3.17, 0.32], [5.27, 8.34, 10.4], [3.96, 3.91, 2.66], [2.23, 6.71, 0.37], [0.35, 0.46, 10.89], [3.21, 1.28, 3.07], [6.91, 3.5, 2.03]], "Zn": [[2.77, 7.66, 4.92], [5.97, 7.58, 2.52], [4.76, 9.99, 5.46], [10.82, 8.8, 3.75], [9.29, 8.2, 8.89], [7.33, 4.94, 6.76], [7.57, 3.25, 3.91], [9.83, 10.06, 6.64], [5.0, 6.45, 7.19], [5.16, 1.12, 3.5], [2.52, 10.75, 4.22], [7.48, 1.05, 5.8], [10.25, 3.2, 6.2], [5.96, 3.93, 9.06], [2.97, 5.29, 1.67], [9.01, 7.45, 1.02], [3.56, 0.6, 9.48]]}}, "density": {"method": "The volume that VASP's r²SCAN+rVV10 gave after the learned potential's quench.", "known_error": "It was 4% from the measured density (root mean square) in 45 oxide glasses and dense films.", "g_per_cm3": 6.24}, "thermal_conductivity": {"method": "Calculated by the harmonic theory of Allen and Feldman, in r²SCAN+rVV10 without spin, by our plane-wave PAW DFT code. That relaxed the cell's atoms again at its volume, to 0.003 eV/Å, and found its force constants by perturbation theory, at 500 eV and Γ. They were interpolated to 4×4×4 wavevectors, with the long-ranged forces of the Born charges. A mode's diffusivity sums its couplings to the others by the heat flux, and we gave that sum's delta function a Gaussian's standard deviation of 0.97 meV, which is four spacings of the lower half of the modes. The modes have Bose–Einstein statistics, and the structure is frozen at every temperature. Anharmonicity, the long free paths of sound waves, any electrons' heat and a film's interfaces are left out.", "known_error": "It usually reads low, and it failed its check on films. For about 55 bulk oxide glasses at room temperature, it gave a median 0.8 of the measured value, and 0.65 to 1.1 for eight in ten. About a quarter of those were measured as diffusivities, which we multiplied by our own heat capacities. For 19 oxide and nitride films the median was 0.8 too, but that range was 0.5 to 1.6, and it predicted the changes between one laboratory's films no better than assuming none. In–Zn and In–Ga–Zn oxides read 0.45 to 0.75, and no oxide of Hf or Zr could be checked. Other temperatures are nearly unchecked, and the cold values can be much lower still, as Si₃N₄'s was at 100 K.", "at_300_k_w_per_m_k": 0.765, "along_x_y_and_z_at_300_k_w_per_m_k": [0.765, 0.811, 0.72], "by_temperature_w_per_m_k": {"100 K": 0.453, "150 K": 0.581, "200 K": 0.667, "250 K": 0.725, "300 K": 0.765, "400 K": 0.813, "500 K": 0.838, "600 K": 0.853}}, "dielectric_response": {"method": "Perturbation theory in r²SCAN+rVV10 by our DFT code, on a shifted 2×2×2 mesh, with the ions' part from the harmonic modes at Γ. One soft mode can dominate that part in a cell.", "known_error": "These weren't themselves checked against measurements. In 356 oxide cells both constants were a median 2% above those of a method in VASP, whose static constant erred by about 25% against measured oxides. That one was 1.6 to 1.8 times too high for five of nine films with much La or Zr, and only 0.4 to 0.6 of the four highest measured constants, those of Nb₂O₅, SrTa₂O₆, LaLuO₃ and a bismuth borate.", "electronic_dielectric_constant": 4.37, "static_dielectric_constant": 13.4, "mean_born_charges_e": {"Ga": 2.92, "In": 3.2, "O": -2.11, "Zn": 2.08}}, "run_times": ["r²SCAN+rVV10 relaxation, perturbation theory with a field and Allen–Feldman sums in our DFT code (99 atoms): 728 s on 16 vCPUs (AMD EPYC)."]}